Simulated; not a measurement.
{"step": "Si3H8* + Cl* → SiH3SiH2SiH2* + HCl*", "covered_by": "Cl*, 12 in the cell, or 7.6 a nm²", "face": "IrSi(011)", "about": "Part of a network of reactions for the thermal atomic layer deposition of IrSi on itself. The slab was cut from the crystal at rev-vdW-DF2's lattice (a = 5.556, b = 3.295, c = 6.265 Å), and is 7.4 Å thick, with its lowest 50% of atoms held and Si outermost. In rev-vdW-DF2 it had the lowest surface energy, by only 1 to 3%, of 38 endings of 9 low-index faces that aren't polar, each in its smallest cell, at chemical potentials midway between those of the film's equilibria with its two neighbouring solids. In rev-vdW-DF2's tests of this slab with Cl, CO and an adatom, a finer k-mesh than the energies' moved an energy of adsorption by up to 0.03 eV (1.6%), and more held layers by 0.07 eV (4.1%), where the percentages are of those energies' mean size.", "method": "Plane-wave PAW DFT in our DFT code. rev-vdW-DF2 made the structures and vibrations, from starts that learned potentials proposed, and r²SCAN+rVV10, optB88-vdW and RPBE are single points on those structures. optB88-vdW is close kin to rev-vdW-DF2, so their agreement shows little. RPBE has no dispersion, so it binds large fragments too weakly, to the slab and to each other. A star marks what is adsorbed. Energies are electronic, with no zero-point energy unless they say so. PET-MAD ran with D3 dispersion. The slab is Ir48Si48, with its lowest 48 atoms held, in a cell of 1.57 nm² by 27.5 Å, with a dipole correction. Its k-mesh is 2×2 shifted for structures and 2×2 shifted for energies, which are extrapolated from a Gaussian smearing of 0.2 eV. Each energy had a search for lower electronic states. rev-vdW-DF2's also tested for a magnet, and the other methods have spin only where it found one. In a bond or a structure the slab's atoms are marked (s) and the layer's (l), and z is from the slab's highest atom under the layer alone. Atoms count as bonded within 1.22 times the sum of their covalent radii plus 0.1 Å, and hollows of different stacking aren't told apart. Wavenumbers are with the slab held still, so by the reduced mass the stretch of a bond to one of its atoms is too low, by up to about half where that atom is much the lighter. The layer is held still too, so the stretch of a heavy atom's bond to one of its light atoms can be several times too low. The layer's copies are spectators, and whatever the equation names is added to them. Every structure has that same count, which stay whole on the slab but are arranged anew, and its energy is taken against the layer alone, as its own search arranged it, which needn't be the lowest way. What is added can squeeze the spectators into the rest of a small cell, which can cost more than on a wide face at this coverage. Only a metal atom that is added, bare or in a complex, may bond to spectators, and not if one of its ligands is their like. Any other bond to one counts as another species, and so as another step. Whether such a layer would form, or last at a process's temperature, isn't tested here. Each reactant and product is at its lowest found, in a cell of its own with the whole layer. But Si3H8* was sought by landing the free molecule, so a lower form may lie behind a barrier. A path may pass through such a form, and the values still count from the given one.", "the_layer_alone_in_rev-vdW-DF2": {"copies_by_their_bonds": {"Cl to 1 Si": 8, "Cl to 2 Ir": 4}}, "search": "The learned potential PET-MAD began 18 scans and 40 guesses with the bonds half made, tried tops in 112 further arrangements of the spectators, and refined the lowest. DFT tried 1 of its lowest paths, and a lower one may exist. Moves between sites, of the spectators too, are taken to be faster than the step.", "known_errors": ["Against 15 barriers of small molecules on Ru, Rh, Ir and NiAl, derived from measurements (three are those of functionals that match molecular beams, one of them RPBE), the mean absolute error was 0.41 eV (46% of the mean size) in rev-vdW-DF2, 0.50 (55%) in r²SCAN+rVV10, 0.35 (39%) in optB88-vdW and 0.16 (18%) in RPBE. On average rev-vdW-DF2 put the 7 from the gas 0.56 eV (77%) too low, the 5 splittings on the surface 0.29 eV (31%) too low and the 3 recombinations 0.28 eV (22%) too high. In rev-vdW-DF2, 29 differences between them of over 0.2 eV (0.87 on average) were 58% off, and 86% had the right sign. So rev-vdW-DF2 missed our pass mark (0.2 eV and 25%, with differences under 50% off and 85% right in sign). RPBE met it. Trends between faces are barely tested. No measured case had a halogen, a precursor or a large ligand, or was on Mo or a silicide.", "That check is of clean faces. Among spectators only two values were checked, water's binding among O on Ru and CO's barrier to burning among O on Rh (with 0.44 of a layer, against the measured 0.5), and the mean absolute error was 0.18 eV (20% of the mean size) in rev-vdW-DF2, 0.33 (37%) in r²SCAN+rVV10, 0.18 (21%) in optB88-vdW and 0.27 (30%) in RPBE. These are too few for a pass.", "A lower arrangement may exist. A fragment that is no step's reactant has seldom had such a start.", "Of 161 random states and tops on covered faces, a search twice as long from another seed found one lower by over 0.1 eV for 29 (18%), by 1.12 eV at most, and only a higher one for 25. It found one for 1 of the 2 that had none.", "In 14 random cases with no spin in the narrower cells, VASP's r²SCAN+rVV10 gave the saddles' heights over their two ends within 0.008 eV of this program's on average (1.0% of their mean size), and 0.04 eV at worst."], "outcome": "The top is a saddle that was converged on DFT's forces, with a negative curvature along its mode. DFT relaxations from its two sides gave the structures before and after it. Those could stop at 0.05 eV/Å, so either may be a shelf and no true minimum.", "top_above_the_reactants_eV": {"covered": {"rev-vdW-DF2": 1.42, "r²SCAN+rVV10": 1.42, "optB88-vdW": 1.58, "RPBE": 2.55, "range": "1.13 eV, 65% of their mean size (0.16 eV without RPBE)"}}, "rates": {"about": "By transition-state theory, at kT/h over the highest in free energy of the top and the two sides, with no tunnelling, diffusion or count of equivalent paths. Where two fragments meet, a constant is per site, and is to be multiplied by both coverages. The adsorbate's atoms vibrate harmonically on a rigid slab, with imaginary modes and those under 50 cm⁻¹ raised to that, which understates the entropy of what is loosely bound. They leave out the layer's own vibrations and the entropy of its arrangements. The products apart have no energy here, so no rise to them is counted.", "°C": [200, 300, 400], "forward": {"rev-vdW-DF2_zero_point_change_to_the_top_eV": -0.07, "rev-vdW-DF2_prefactor_over_the_top_at_300_°C_per_s": "4.2e+10", "log10_rate_constant_per_s": {"rev-vdW-DF2": [-3.7, -1.2, 0.5], "r²SCAN+rVV10": [-3.8, -1.3, 0.5], "optB88-vdW": [-5.5, -2.7, -0.7], "RPBE": [-15.8, -11.2, -7.9], "range": [12.1, 10.0, 8.4], "range_without_RPBE": [1.8, 1.5, 1.2]}}}, "in_rev-vdW-DF2": {"apart": {"Si3H8*": "it lies clear of the slab", "Cl*": "Cl to 1 Si"}, "along_the_path": {"before": {"eV_against_the_top_on_the_structures_mesh": -0.9, "parting_Si1–H4_Å": 1.59, "forming_H4–Cl12_Å": 3.6, "bonded": "H to 1 Si; Cl to 2 Ir"}, "top": {"eV_against_the_top_on_the_structures_mesh": 0.0, "parting_Si1–H4_Å": 1.76, "forming_H4–Cl12_Å": 1.66, "bonded": "Si to 1 Si; Cl to 1 Ir"}, "after": {"eV_against_the_top_on_the_structures_mesh": -0.49, "parting_Si1–H4_Å": 2.46, "forming_H4–Cl12_Å": 1.32, "bonded": "Si to 1 Si; Cl to 1 Ir"}}, "at_the_top": {"bonds_to_the_slab_Å": {"Si1–Si(s)": [2.69], "Cl12–Ir(s)": [2.49]}, "own_bonds_Å": {"Si1–H2": 1.49, "Si1–H3": 1.49, "Si1–H4": 1.76, "Si1–Si5": 2.35, "Si5–H6": 1.5, "Si5–H7": 1.49, "Si5–Si8": 2.35, "Si8–H9": 1.49, "Si8–H10": 1.49, "Si8–H11": 1.5, "H4–Cl12": 1.66}, "bader_charge_e": -0.09, "bader_charges_e": {"Si1": 1.4, "Si5": 1.42, "Si8": 2.01, "Cl12": -0.36}, "work_function_eV": {"the_layer_alone": 5.96, "with_it": 5.71}, "wavenumbers_cm-1": "715i 43 75 82 97 104 117 157 183 190 234 243 365 405 415 436 487 512 560 603 661 688 750 837 878 901 911 918 1139 2065 2137 2141 2158 2166 2169 2173", "to_the_nearest_spectators_Å": ["Si1–Cl(l) 3.22", "Cl12–Cl(l) 3.26", "Si8–Cl(l) 3.36"]}}, "notes": ["Si3H8* is bound differently on the clean face (H to 1 Ir), so the two faces' values are of unlike states.", "The clean face's top is no saddle."], "doubts": ["Some of these results are doubtful; see the notes after them."], "notes_on_the_results": {"doubts": ["In rev-vdW-DF2 3 of 5 starts of Si3H8* on the clean face didn't stay as they were. The lowest of those became SiH3SiH2SiH2* + H*, 0.68 eV below the given state, which may be short-lived.", "On PET-MAD 49 of 112 starts of Si3H8* on the clean face broke up, so it may split as it lands. Its state is only the lowest that stayed whole."]}, "run_times": ["a search for a fragment's layers with the learned potential PET-MAD (120 atoms): 4,595 s on 16 vCPUs (AMD EPYC).", "anneals by molecular dynamics, and relaxations with a learned potential, and not DFT (108 atoms): 112 s on one shared H100.", "relaxations with a learned potential, and not DFT (108 atoms): 1 s on one shared H100.", "rev-vdW-DF2 relaxation of a slab in our DFT code, 5 runs (108 atoms): 113 to 295 s each on 16 vCPUs (AMD EPYC, Intel Xeon).", "rev-vdW-DF2 single point on a slab in our DFT code, with a search for lower electronic states, 4 runs (108 to 120 atoms): 39 to 763 s each on 16 vCPUs (AMD EPYC, Intel Xeon).", "a search for a fragment's poses with the learned potential PET-MAD (107 atoms): 722 s on 16 vCPUs (AMD EPYC).", "a search for a step's saddles with the learned potential PET-MAD, 2 runs (108 to 120 atoms): 2,737 to 3,206 s each on 16 vCPUs (AMD EPYC).", "a search for a fragment's poses among spectators with the learned potential PET-MAD (119 atoms): 657 s on 16 vCPUs (AMD EPYC).", "rev-vdW-DF2 search for a saddle and its ends in our DFT code, with the learned potential PET-MAD choosing the steps (120 atoms): 758 s on 16 vCPUs (AMD EPYC).", "r²SCAN+rVV10 single point on a slab in our DFT code, with a search for lower electronic states, 2 runs (108 to 120 atoms): 232 to 249 s each on 16 vCPUs (Intel Xeon).", "optB88-vdW single point on a slab in our DFT code, with a search for lower electronic states, 2 runs (108 to 120 atoms): 59 to 63 s each on 16 vCPUs (AMD EPYC, Intel Xeon).", "RPBE single point on a slab in our DFT code, with a search for lower electronic states, 2 runs (108 to 120 atoms): 40 to 81 s each on 16 vCPUs (AMD EPYC, Intel Xeon).", "rev-vdW-DF2 force constants of an adsorbate by finite differences in our DFT code, 2 runs (120 atoms): 1,223 to 1,984 s each on 16 vCPUs (Intel Xeon)."]}